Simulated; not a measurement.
{"formula": "VRh2Pt3", "space_group": "Fddd", "property": "electric field gradients and quadrupole couplings", "method": {"name": "r²SCAN", "program": "dft", "known_error": "These runs use the DFT code's usual PAW data, as the ground state did."}, "notes": ["The gradients are for atoms at rest. Vzz is the tensor's principal value of largest size. A coupling is the size of eQVzz/h, for the isotope's tabulated quadrupole moment Q (Stone, IAEA, INDC(NDS)-0833, 2021). A site's number counts its element's sites in the structure's order.", "Spin–orbit coupling is left out, which can move the gradients at and beside Pt. In our tests it moved some heavy elements' by next to nothing, and Bi's in Bi₂Se₃ by over half.", "The gradients are those of the magnetic state, whose order, uneven filling of the orbitals or slight distortion can give a site a gradient or an asymmetry that the structure's symmetry forbids. Where it makes a site's atoms differ, the largest is given. An NQR line leaves out the hyperfine field of that order, which would split it.", "The remaining notes are on the crystal's structure and ground state.", "r²SCAN can give a metal moments that are too large, or that the real one lacks, and can choose the wrong order."], "caution": "Some of these results are doubtful; see the notes after them.", "values": {"sites": {"V": {"Vzz_1e21_V_per_m2": 1.11, "asymmetry": 0.2, "isotope": "51V", "quadrupole_coupling_size_MHz": 1.4, "highest_NQR_line_MHz": 0.299}, "Rh": {"Vzz_1e21_V_per_m2": 1.22, "asymmetry": 0.22}, "Pt1": {"Vzz_1e21_V_per_m2": 5.93, "asymmetry": 0.73, "Vzz_axis": "along a (towards a neighbouring V)"}, "Pt2": {"Vzz_1e21_V_per_m2": 2.58, "asymmetry": 0.58, "Vzz_axis": "at 30° to its shortest bond (to V)"}}}, "structure": {"origin_choice": 2, "cell": {"a": 5.454, "b": 7.705, "c": 16.437}, "sites": [["V", "8a", 0.125, 0.125, 0.125], ["Rh", "16g", 0.125, 0.125, 0.4587], ["Pt", "8b", 0.125, 0.125, 0.625], ["Pt", "16g", 0.125, 0.125, 0.2934]], "relaxed_in": "r²SCAN", "starting_structure": "a calculated one from the Alexandria database"}, "ground_state": {"method": "r²SCAN", "program": "dft", "energy_above_hull_meV_per_atom": 55, "magnetic_order": "ferromagnetic"}, "notes_on_the_results": {"notes": ["By Löwdin's projections in the DFT code, Pt1's d orbitals hold 8.87 electrons, and dxy + dx²−y² − (dxz + dyz)/2 − dz² is −0.02, with z along the axis of Vzz; Pt2's d orbitals hold 8.91 electrons, and dxy + dx²−y² − (dxz + dyz)/2 − dz² is 0.00, with z along the axis of Vzz. These counts move charge from anions to cations, so they compare only between sites with like neighbours, and to about 0.03 electron. A positive imbalance makes Vzz more positive, but uneven p orbitals, which aren't counted, often outweigh it.", "The gradient at Pt1 and Pt2 is what is left of large parts that cancel.", "At V and Rh, a coarser mesh of k-points may change the gradient by up to a quarter, or by 0.04 × 10²¹ V/m² where it is small.", "We haven't compared a gradient at Pt1 and Pt2 with measurement, so the known error doesn't cover it."]}, "run_times": {"this_property": ["r²SCAN single point with electric field gradients (12 atoms, 1,080 k-points, spin-polarised): 2.6 min on 16 vCPUs (Intel Xeon).", "r²SCAN single point with electric field gradients on a coarser k-mesh as a check (12 atoms, 504 k-points, spin-polarised): 6.3 min on 4 vCPUs (Intel Xeon).", "r²SCAN single point (12 atoms, 504 k-points, spin-polarised): 44 s on 16 vCPUs (AMD EPYC).", "Together these used 79 vCPU-minutes."]}}